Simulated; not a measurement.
{"formula": "BaLaCuTiO6", "space_group": "Pmma", "property": "relaxed structure and formation energy", "method": {"name": "r²SCAN", "program": "dft", "known_error": "On oxides and halides in our tests, it missed measured formation enthalpies by 0.07 eV per atom and volumes by 1% on average. Its competing phases and elements may have used any of our builds. Put on one zero, their energies agreed within 0.13 meV per atom in nine of ten, but about one magnetic run in fifty ended in another state."}, "notes": ["A learned potential took the relaxation's first steps, and DFT finished it. No distortion of lower symmetry was looked for, except any that an order of spins or orbitals brings, so the crystal may be unstable against one.", "The hull is built from a list of measured and predicted phases of these elements, in the same method. Most of those were relaxed by a learned potential and then loosely by DFT, which in a few left the potential's cell as it was.", "In our tests the cohesive energies of 22 transition metals missed by 0.4 eV per atom on average, and a compound carries its elements' errors in proportion.", "A label such as Ba1 counts that element's sites, in the structure's order.", "The relaxed crystal is itself among the listed phases, one from the Materials Project.", "Its gap is called direct or indirect in the zone of the magnetic cell, which is twice as large as the crystal's primitive cell and folds its bands.", "r²SCAN can choose the wrong magnetic order, or give one to a crystal that really has none."], "caution": "Some of these results are doubtful; see the notes after them.", "structure": {"cell": {"a": 5.573, "b": 3.926, "c": 22.075}, "sites": [["Ba", "2e", 0.25, 0, 0.0643], ["Ba", "2e", 0.25, 0, 0.805], ["La", "2e", 0.25, 0, 0.3197], ["La", "2e", 0.25, 0, 0.5612], ["Cu", "2f", 0.25, 0.5, 0.4395], ["Cu", "2f", 0.25, 0.5, 0.6822], ["Ti", "2f", 0.25, 0.5, 0.1934], ["Ti", "2f", 0.25, 0.5, 0.9353], ["O", "2b", 0, 0.5, 0], ["O", "2d", 0, 0.5, 0.5], ["O", "2e", 0.25, 0, 0.1958], ["O", "2e", 0.25, 0, 0.4386], ["O", "2e", 0.25, 0, 0.6765], ["O", "2e", 0.25, 0, 0.9353], ["O", "4j", -0.0002, 0.5, 0.6211], ["O", "4j", 0.0006, 0.5, 0.871], ["O", "4j", 0.0147, 0.5, 0.2579]], "relaxed_in": "r²SCAN", "before_relaxation": {"source": "a calculated one from the Materials Project", "space_group": "Pmma", "cell": {"a": 5.614, "b": 3.957, "c": 22.266}, "sites": [["Ba", "2e", 0.25, 0, 0.064], ["Ba", "2e", 0.25, 0, 0.8058], ["La", "2e", 0.25, 0, 0.319], ["La", "2e", 0.25, 0, 0.5615], ["Cu", "2f", 0.25, 0.5, 0.439], ["Cu", "2f", 0.25, 0.5, 0.6829], ["Ti", "2f", 0.25, 0.5, 0.1922], ["Ti", "2f", 0.25, 0.5, 0.9356], ["O", "2b", 0, 0.5, 0], ["O", "2d", 0, 0.5, 0.5], ["O", "2e", 0.25, 0, 0.1939], ["O", "2e", 0.25, 0, 0.4367], ["O", "2e", 0.25, 0, 0.6769], ["O", "2e", 0.25, 0, 0.9359], ["O", "4j", 0.001, 0.5, 0.6215], ["O", "4j", 0.0014, 0.5, 0.8714], ["O", "4j", 0.0144, 0.5, 0.2569]]}}, "values": {"formation_energy_eV_per_atom": -2.812, "energy_above_hull_meV_per_atom": 25, "cohesive_energy_eV_per_atom": 5.97, "band_gap_eV": 0.43, "gap_is_direct": false, "least_direct_gap_eV": 0.58, "density_g_per_cm3": 6.65, "volume_Å3_per_atom": 12.08, "magnetic_order": "antiferromagnetic", "kind_of_order_is_decided_in_this_method": true, "net_moment_μB_per_formula_unit": 0.0, "dimensions_of_bonding": 3, "is_polar": false, "nearest_neighbours_Å": {"Cu–O": 1.93, "Ti–O": 1.94, "La–O": 2.55, "Ba–O": 2.79}, "neighbours": {"Ba1 and Ba2": "12 O at 2.79 to 2.90 Å [BaO₁₂ cuboctahedron]", "La1 and La2": "12 O at 2.55 to 2.79 Å [LaO₁₂ cuboctahedron]", "Cu1 and Cu2": "6 O at 1.93 to 1.98 Å [CuO₆ octahedron, angles 86 to 96°]", "Ti1 and Ti2": "6 O at 1.94 to 2.00 Å [TiO₆ octahedron, angles 85 to 93°]", "O1, O6 and O8": "2 Ti at 1.96 to 2.00 Å (180° apart) and 4 Ba at 2.79 to 2.88 Å", "O2, O4 and O7": "2 Cu at 1.93 to 1.96 Å (179 to 180° apart) and 4 La at 2.62 to 2.79 Å", "O3": "2 Ti at 1.96 Å (177° apart), 1 La at 2.74 Å and 3 Ba (2 at 2.79 and 1 at 2.90 Å)", "O5": "2 Cu at 1.97 Å (173° apart), 3 La (1 at 2.55 and 2 at 2.79 Å) and 1 Ba at 2.84 Å", "O9": "1 Ti at 1.94 Å, 1 Cu at 1.98 Å (Ti–O–Cu 174°), 2 La at 2.73 Å and 2 Ba at 2.82 Å"}, "shortest_distances_of_other_pairs_Å": {"La–Cu": 3.29, "Ba–Cu": 3.35, "Ba–Ti": 3.41, "La–Ti": 3.41, "La–La": 3.83, "Cu–Cu": 3.86, "Cu–Ti": 3.91, "Ba–La": 3.92, "Ba–Ba": 3.93, "Ti–Ti": 3.93}, "lowest_mixture_of_other_formulas": [{"formula": "BaTiO3", "space_group": "R3m", "share_of_atoms": 0.5, "formation_energy_eV_per_atom": -3.408, "structure_is_from": "the Materials Project"}, {"formula": "LaCuO3", "space_group": "R-3c", "share_of_atoms": 0.5, "formation_energy_eV_per_atom": -2.266, "structure_is_from": "the Materials Project"}], "energy_above_that_mixture_meV_per_atom": 25}, "notes_on_the_results": {"notes": ["Through its 12 O, Ba1 shares faces with 6 Ba and 8 Ti, and corners with 11 Ba and 1 La. Through its 12 O, Ba2 shares faces with 4 Ba, 2 La, 2 Cu and 6 Ti, and corners with 7 Ba and 5 La. Through its 12 O, La1 shares faces with 2 Ba, 4 La, 6 Cu and 2 Ti, and corners with 5 Ba and 7 La. Through its 12 O, La2 shares faces with 6 La and 8 Cu, and corners with 1 Ba and 11 La. Through its 6 O, Cu1 shares faces with 8 La, and corners with 6 Cu (Cu–O–Cu 179 to 180°). Through its 6 O, Cu2 shares faces with 2 Ba and 6 La, and corners with 4 Cu (Cu–O–Cu 173 to 180°) and 2 Ti. Through its 6 O, Ti1 shares faces with 6 Ba and 2 La, and corners with 2 Cu and 4 Ti (Ti–O–Ti 177 to 180°). Through its 6 O, Ti2 shares faces with 8 Ba, and corners with 6 Ti (Ti–O–Ti 180°).", "The formation energy is relative to bcc Ba, double hcp La, fcc Cu, ω-Ti (lower in r²SCAN than its usual form) and O₂ molecules.", "Learned potentials relaxed some other structures of this formula and put them higher, and DFT didn't calculate them. The nearest is in space group F-43m, and is estimated to lie about 65 meV per atom higher.", "Without a U, the gap in r²SCAN of a compound with moments on an open d shell can be several times too narrow."]}, "run_times": {"relaxation_and_ground_state": ["The learned potential PET-MAD, first guess at the structure, which DFT may not use (40 atoms): 21 s on 4 vCPUs (AMD EPYC).", "r²SCAN single point, 25 runs: from 13 s (40 atoms, 20 k-points, spin-polarised) to 83 s (40 atoms, 200 k-points, spin-polarised) on 16 vCPUs (AMD EPYC), summing to 15 min.", "r²SCAN relaxation, 4 runs (spin-polarised): from 62 s to 2.3 min (both of those: 40 atoms, 80 k-points, 6 steps) on 16 vCPUs (AMD EPYC), summing to 7.0 min.", "r²SCAN single point, 2 runs (80 atoms, 30 k-points, spin-polarised, light settings): 1.9 to 13 min each on 16 vCPUs (AMD EPYC).", "r²SCAN single point with band energies, 3 runs (80 atoms, 40 k-points, spin-polarised): from 55 s (bands at 6 k-points) to 3.0 min (bands at 55 k-points) on 16 vCPUs (AMD EPYC), summing to 5.5 min.", "Together these used 11 vCPU-hours."]}}